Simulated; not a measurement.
{"formula": "HfCu4Zn5", "space_group": "P4/mmm", "property": "orbital make-up of the electronic states", "method": {"name": "r²SCAN, with Löwdin's projections of the states", "program": "our DFT code", "known_error": "In our tests on 61 crystals, our DFT code and VASP agreed within 0.05 eV on a centre and 1 point on a share nine times in ten, but another choice of orbitals often changes a share by 10 to 60% of itself, and typically moves a centre by 0.1 eV, or by 0.3 for an early metal's d and 0.7 for a metal's p."}, "notes": ["Our DFT code projects the states on free atoms' orbitals, made orthogonal by Löwdin's method, and our own script averages over energy, so counts and shares are approximate.", "A shell's centre is the mean energy of the middle 80% of its filled states, over all its element's atoms, and its marks are the means around their 10% and 90% points. Its count includes its share of the bonds, so a formally empty shell has one too.", "In our tests against measurement (in arXiv:1505.05245 and arXiv:2007.11150), r²SCAN put the d states of Zn and Cd 1.6 to 3.2 eV too high.", "Energies are from the Fermi level, and states are counted down to −12 eV, or −17 for Hf 5d and Zn 3d. A shell may have gaps between its marks, so its centre is a mean and needn't be a level. Weight in a distant band can pull a mark far out, and the centre too.", "Densities of states are of both spins, and are converged to about 5%, except beside narrow peaks and in dips. Those at the Fermi level are averaged over about 0.1 eV, so beside a steep edge they take in its tail.", "These states are calculated without spin–orbit coupling, which would split Hf 5d."], "caution": "Some of these results are doubtful; see the notes after them.", "values": {"filled_shells": {"Hf 5d": {"electrons_per_atom": 3.6, "centre_eV": -1.87, "lower_mark_eV": -5.5, "upper_mark_eV": -0.3}, "Cu 3d": {"electrons_per_atom": 9.8, "centre_eV": -3.37, "lower_mark_eV": -4.5, "upper_mark_eV": -2.6}, "Zn 3d": {"electrons_per_atom": 10.0, "centre_eV": -7.61, "lower_mark_eV": -8.1, "upper_mark_eV": -7.0}}, "states_at_the_fermi_level_per_eV_per_atom": 0.35, "mean_states_per_eV_per_atom_in_ranges_from_the_fermi_level": {"−1.5 to 0 eV": 0.4, "−0.3 to 0 eV": 0.37, "0 to 0.3 eV": 0.33, "0 to 1.5 eV": 0.25}, "shares_at_the_fermi_level_percent": {"Hf 5d": 35, "Cu 3d": 9, "Zn 3d": 1, "the rest": 55}, "states_at_the_fermi_level_per_eV_per_atom_of_its_element": {"Hf 5d": 1.24, "Cu 3d": 0.076, "Zn 3d": 0.011}}, "structure": {"cell": {"a": 2.978, "c": 15.211}, "sites": [["Hf", "1a", 0, 0, 0], ["Cu", "2g", 0, 0, 0.2212], ["Cu", "2g", 0, 0, 0.4073], ["Zn", "1d", 0.5, 0.5, 0.5], ["Zn", "2h", 0.5, 0.5, 0.129], ["Zn", "2h", 0.5, 0.5, 0.3142]], "relaxed_in": "r²SCAN", "starting_structure": "a calculated one from the Alexandria database"}, "ground_state": {"method": "r²SCAN", "program": "our DFT code", "energy_above_hull_meV_per_atom": 46, "magnetic_order": "none"}, "notes_on_the_results": {"notes": ["Within 1.5 eV of the Fermi level the density of states, per eV and atom and averaged over about 0.1 eV, is highest (0.43) at −1.40 eV. Within 1.5 eV of the Fermi level it is lowest (0.18) at the upper end of that range.", "The rest of the states lies in shells that aren't named, such as most elements' outer s, or in no orbital, as between the atoms. At the Fermi level it is so large that the named shells are a poor description. Most metals' empty p shells aren't projected on, so their neighbours' counts and shares take in part of that weight."]}, "run_times": {"this_property": ["Our DFT code, r²SCAN single point with density of states (10 atoms, 432 k-points, 2,420-point k-mesh for the density of states): 18 s on 16 vCPUs (AMD EPYC)."]}}